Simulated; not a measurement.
{"material": "amorphous CaMgSi₂O₆", "defect": "Cr in place of Mg", "method": "These results are calculated by density functional theory, in the hybrid HSE06 unless a key names another functional. The film is modelled by 6 periodic cells, with no surface, which were chosen from 8 for a low energy, a wide gap and few dangling bonds. First the learned potential PET-MAD-S 1.6 quenched them from the melt at about 70 K/ps, with springs to keep hot anions from pairing. r²SCAN then aged each by keeping whichever of over 100 local disturbances lowered it, and r²SCAN+rVV10 relaxed it to zero stress. Plain r²SCAN then relaxed its atoms once more. Each site is a random Mg atom of a cell. The film only relaxes about the defect, and isn't melted or annealed with it, so an impurity that was there during growth may be bonded otherwise. Our plane-wave PAW DFT code relaxed each charge at fixed volume and spin, first in r²SCAN (500 eV) from distorted starts and from the neighbouring charges' structures, and then in HSE06 (450 eV) from the best of those, at the k-point (¼, ¼, ¼), with Γ too for the band edges. Spin–orbit coupling and zero-point motion are left out. Charged cells have Kumagai and Oba's correction, and vertical levels that of Gake et al., both in our own code, with the film's dielectric constants from perturbation theory in r²SCAN, at Γ in one to three of its cells.", "known_error": "In our tests, mostly on vacancies, H and main-group guests in oxides and nitrides, a site's thermodynamic level in HSE06 moved by 0.05 eV in VASP at the same structures (root mean square), by 0.2 in a cell four times as large, and by 0.2 with 60% more starts, which moved a mean of six sites by 0.1. Most hardly moved, and a few by 1 eV or more. Those starts moved HSE06's vertical levels by 0.4 eV, and formation energies in both HSE06 and r²SCAN by 0.2, apart from two sites in Si₃N₄. Where we compared them, HSE06's gaps of such cells lay from about 1.5 eV under measured ones (SiO₂ and AlN) to about 1 over (Nb₂O₅), so whether a level near an edge is in a real film's gap isn't settled.", "check_against_measurements": "In HSE06, eleven vertical levels in amorphous oxides were 0.9 eV from measured absorption, photoemission and detrapping energies (root mean square), which misses our bar of 0.6, though an absorption also has the attraction that these leave out. The error in a change was 1.2 eV, against 2.1 for predicting none. HSE06's thermodynamic levels in two silicate glasses failed against redox potentials in melts: under 80% of pairs were in order, and changes were worse than predicting none. A melt compensates each charge and these cells don't, and the errors follow the defect's charge, by about 1 eV for each unit.", "warnings": ["Some of these results are doubtful; see the notes after them."], "definitions": "A level is the Fermi level at which two relaxed charges are equal in energy, whatever barrier lies between them. A vertical level keeps the atoms of its first charge, and has no attraction between electron and hole. Each method's edges are its own highest filled and lowest empty levels of the same cell with nothing added. They can be tail states, and they and the film's own traps can lie on the miscoordinated atoms that a fast quench leaves. U is the level at which a charge gains an electron less that at which it loses one. It is given only at sites where every carrier is on or beside the defect, and the spin on the Cr changes in both steps with no bond between anions made or broken, so its mean needn't be the difference of the mean levels. A carrier counts as spread if under about half of it lies in a sphere of 15 atoms' volume. So small a cell can't hold a shallow, hydrogen-like state. A state with no unpaired electron is spin-restricted. Each method has its own state of each charge, which is the lowest that it found, except that one with a spread carrier has to be 0.7 eV lower to count, and one with a carrier trapped elsewhere 0.5 eV. Charges that weren't tried can be lower, as the film itself can trap further carriers. A bond is any contact within 0.45 Å of the covalent radii's sum that no third atom bridges at over 80°. Formation energies have the Fermi level at the method's own valence edge, and exchange atoms with bcc Cr and hcp Mg. They leave out what the glass itself gained, where undoing the defect shows a gain. If the Cr held all the change, its formal valence would be the charge plus 2. An atom's spin or share is that in its Voronoi cell.", "charges_tried": ["+3", "+2", "+1", "0", "−1"], "charges_left_out_as_too_large_for_the_cell": ["+4"], "site": "1 of 6", "place_angstrom": [10.12, 3.58, 6.65], "bonds_of_the_Mg_that_was_there_in_r2scan": "O at 1.88, O at 2.01, O at 2.02, O at 2.11, O at 2.22 Å", "the_host_cells_atoms_by_number_of_bonds_in_r2scan": {"Ca": {"5": 2, "6": 2, "7": 7}, "Mg": {"4": 4, "5": 6, "6": 1}, "O": {"2": 12, "3": 29, "4": 25}, "Si": {"4": 22}}, "structure_before_relaxing_made_from_the_r2scan_host": {"lattice_angstrom": [[11.088, 0.131, -0.085], [0.129, 11.319, 0.274], [-0.087, 0.275, 10.987]], "positions_angstrom": {"Ca1": [3.55, 4.2, 11.16], "Ca2": [10.19, 10.29, 3.05], "Ca3": [2.14, 5.8, 8.34], "Ca4": [7.09, 5.32, 0.61], "Ca5": [0.68, 6.58, 4.44], "Ca6": [4.04, 1.63, 4.41], "Ca7": [9.24, 4.04, 3.02], "Ca8": [6.58, 8.19, 8.03], "Ca9": [10.82, 4.39, 10.49], "Ca10": [1.36, 10.61, 5.41], "Ca11": [7.5, 6.01, 5.47], "Mg12": [8.61, 1.08, 4.94], "Mg13": [4.07, 0.89, 1.49], "Mg14": [8.48, 2.64, 9.01], "Mg15": [3.7, 0.8, 9.6], "Mg16": [6.88, 9.47, 4.71], "Mg17": [11.05, 7.93, 9.61], "Mg18": [2.26, 3.89, 5.56], "Mg19": [6.15, 11.35, 7.42], "Mg20": [6.15, 5.21, 8.29], "Mg21": [1.92, 6.35, 1.18], "O22": [0.32, 11.08, 10.92], "O23": [3.83, 9.48, 2.57], "O24": [5.33, 11.05, 9.26], "O25": [1.75, 3.79, 9.63], "O26": [8.08, 8.18, 5.86], "O27": [3.97, 3.16, 6.05], "O28": [4.72, 2.18, 10.77], "O29": [9.33, 4.92, 0.88], "O30": [1.63, 8.06, 8.79], "O31": [3.1, 2.04, 8.21], "O32": [5.7, 2.11, 7.76], "O33": [2.51, 10.45, 9.53], "O34": [9.66, 5.51, 6.28], "O35": [1.1, 3.61, 7.14], "O36": [9.23, 9.92, 1.18], "O37": [8.42, 2.19, 6.98], "O38": [10.67, 8.75, 4.89], "O39": [7.65, 10.29, 8.02], "O40": [9.48, 9.14, 9.67], "O41": [3.15, 6.47, 10.66], "O42": [10.15, 6.35, 2.86], "O43": [8.6, 10.43, 4.93], "O44": [5.76, 6.5, 9.9], "O45": [8.64, 7.35, 0.69], "O46": [5.45, 10.48, 0.9], "O47": [3.92, 8.08, 5.19], "O48": [6.99, 3.34, -1.19], "O49": [7.94, 6.31, 8.17], "O50": [4.31, 4.37, 8.48], "O51": [5.55, 0.91, 2.76], "O52": [7.14, 9.53, 10.52], "O53": [0.37, 2.52, 2.69], "O54": [3.06, 2.49, 2.3], "O55": [1.67, 1.81, 4.94], "O56": [3.06, 9.57, 7.16], "O57": [4.23, 8.41, 9.22], "O58": [9.55, 4.16, 8.48], "O59": [0.65, 1.48, 8.7], "O60": [6.38, 8.91, 2.95], "O61": [6.81, 2.74, 1.26], "O62": [6.72, 4.13, 6.52], "O63": [10.72, 6.36, 8.62], "O64": [10.03, 9.71, 7.16], "O65": [10.56, 0.64, 4.26], "O66": [5.64, 3.3, 3.6], "O67": [9.53, 0.35, 8.7], "O68": [9.89, 2.26, 10.39], "O69": [5.4, 6.6, 6.79], "O70": [10.24, 3.08, 4.84], "O71": [0.09, 6.69, 0.47], "O72": [3.58, 10.79, 5.05], "O73": [1.74, 4.45, 3.81], "O74": [1.6, 4.39, 1.21], "O75": [4.9, 5.76, 4.36], "O76": [5.02, 7.88, 0.82], "O77": [7.03, 1.01, 10.4], "O78": [5.64, 9.74, 6.32], "O79": [1.34, 9.96, 3.23], "O80": [2.79, 5.89, 6.1], "O81": [7.24, 5.28, 3.19], "O82": [8.04, 2.07, 3.37], "O83": [2.01, 8.98, 0.83], "O84": [2.08, 7.39, 2.83], "O85": [6.52, 1.31, 5.58], "O86": [2.61, 0.57, 11.25], "O87": [5.05, 5.04, 1.69], "Si88": [5.25, 9.12, 1.88], "Si89": [2.3, 8.94, 2.49], "Si90": [6.4, 2.19, -0.22], "Si91": [9.36, 9.18, 5.72], "Si92": [6.87, 2.55, 6.57], "Si93": [10.62, 1.06, 9.67], "Si94": [9.17, 10.24, 8.44], "Si95": [9.89, 6.4, 1.29], "Si96": [4.51, 7.33, 10.47], "Si97": [6.55, 2.16, 2.81], "Si98": [4.23, 6.52, 5.65], "Si99": [8.6, 9.17, 11.15], "Si100": [6.29, 10.92, 10.55], "Si101": [1.6, 2.76, 8.42], "Si102": [4.32, 3.04, 7.59], "Si103": [1.86, 10.67, 11.04], "Si104": [9.43, 5.71, 7.9], "Si105": [5.65, 4.9, 3.18], "Si106": [0.22, 1.94, 4.24], "Si107": [1.76, 3.46, 2.53], "Si108": [4.1, 9.54, 5.87], "Si109": [2.84, 9.08, 8.69], "Cr110": [10.12, 3.58, 6.65]}}, "gap_in_hse06_ev": 5.88, "gap_in_r2scan_ev": 4.85, "levels": [{"charges": "+3/+2", "above_valence_edge_in_hse06_ev": -0.67, "below_conduction_edge_in_hse06_ev": 6.54, "above_valence_edge_in_r2scan_ev": -0.88, "notes_on_hse06": ["Here it lies below the valence edge, so charge +3 is at best metastable."]}, {"charges": "+2/+1", "above_valence_edge_in_hse06_ev": 0.81, "below_conduction_edge_in_hse06_ev": 5.06, "above_valence_edge_in_r2scan_ev": 0.53}, {"charges": "+1/0", "above_valence_edge_in_hse06_ev": 3.17, "below_conduction_edge_in_hse06_ev": 2.71, "above_valence_edge_in_r2scan_ev": 2.68}, {"charges": "0/−1", "above_valence_edge_in_hse06_ev": 5.55, "below_conduction_edge_in_hse06_ev": 0.33, "above_valence_edge_in_r2scan_ev": 4.7}], "vertical_levels": [{"from_charge": "+3", "to_charge": "+2", "above_valence_edge_in_hse06_ev": 0.68, "below_conduction_edge_in_hse06_ev": 5.2}, {"from_charge": "+2", "to_charge": "+1", "above_valence_edge_in_hse06_ev": 2.85, "below_conduction_edge_in_hse06_ev": 3.03}, {"from_charge": "+1", "to_charge": "0", "above_valence_edge_in_hse06_ev": 4.88, "below_conduction_edge_in_hse06_ev": 0.99}, {"from_charge": "0", "to_charge": "+1", "above_valence_edge_in_hse06_ev": 1.38, "below_conduction_edge_in_hse06_ev": 4.5}, {"from_charge": "−1", "to_charge": "0", "above_valence_edge_in_hse06_ev": 3.35, "below_conduction_edge_in_hse06_ev": 2.52}], "u_by_charge_in_hse06_ev": {"+2": 1.48, "+1": 2.36, "0": 2.38}, "states_in_hse06": [{"charge": "+3", "unpaired_electrons": 1, "carriers": "on or beside the defect", "formation_energy_in_r2scan_ev": 0.25, "correction_included_in_hse06_ev": 2.25, "bonds_of_the_added_Cr": "O at 1.66, O at 1.76, O at 1.78, O at 1.79, O at 1.91 Å", "atoms_with_most_spin": [{"atom": "Cr110", "spin": 1.11}], "other_minima": [{"uncorrected_energy_over_this_in_hse06_ev": -0.11, "unpaired_electrons": 3, "carriers": "some trapped elsewhere in the film"}], "unpaired_electrons_tried_in_either_method": [1, 3], "starts": {"HSE06": 2, "r²SCAN": 19}, "largest_force_ev_per_angstrom": 0.019, "relaxed_positions_of_atoms_that_moved_over_0.15_angstrom": {"Ca4": [7.0, 5.95, 0.91], "Ca5": [0.81, 6.64, 4.34], "Ca6": [3.89, 1.59, 4.57], "Ca7": [9.05, 3.87, 2.74], "Ca8": [6.65, 8.06, 7.93], "Ca9": [10.92, 4.47, 10.59], "Ca10": [1.27, 10.36, 5.54], "Ca11": [7.29, 6.38, 5.11], "Mg12": [8.75, 0.76, 5.13], "Mg13": [4.0, 0.75, 1.62], "Mg14": [8.33, 2.37, 9.15], "Mg16": [6.52, 10.26, 4.34], "Mg18": [2.36, 4.04, 5.61], "Mg19": [6.08, 11.1, 7.44], "Mg20": [6.2, 5.05, 8.89], "O22": [0.33, 11.24, 10.81], "O23": [3.8, 9.64, 2.47], "O24": [5.41, 11.2, 9.27], "O26": [8.37, 7.98, 6.3], "O27": [4.13, 3.33, 6.07], "O28": [4.8, 2.18, 11.02], "O29": [9.22, 5.02, 0.83], "O31": [3.28, 2.16, 8.24], "O32": [5.98, 2.8, 7.74], "O34": [9.32, 5.42, 6.22], "O35": [1.41, 3.87, 7.25], "O36": [9.3, 10.12, 1.15], "O37": [8.29, 1.99, 6.75], "O40": [9.58, 9.25, 9.64], "O43": [8.47, 10.25, 4.91], "O45": [8.8, 7.53, 0.74], "O47": [3.89, 8.07, 5.03], "O48": [7.06, 3.34, -0.92], "O49": [7.81, 6.06, 8.34], "O50": [4.3, 4.55, 8.58], "O51": [5.61, 0.65, 3.02], "O53": [0.26, 2.6, 2.94], "O54": [2.95, 2.37, 2.48], "O55": [1.67, 1.95, 5.16], "O58": [9.27, 3.89, 7.98], "O59": [0.75, 1.54, 8.53], "O61": [7.03, 2.44, 1.53], "O62": [7.38, 3.9, 5.74], "O63": [10.55, 6.15, 8.63], "O64": [10.07, 9.98, 7.08], "O65": [10.59, 0.67, 4.45], "O66": [5.6, 3.15, 3.64], "O67": [9.48, 0.52, 8.67], "O68": [9.98, 2.44, 10.22], "O69": [5.49, 6.63, 6.57], "O70": [10.19, 3.11, 5.14], "O71": [0.14, 6.56, 0.4], "O82": [7.97, 1.9, 3.79], "O85": [6.06, 1.15, 5.74], "O87": [5.07, 4.88, 1.66], "Si90": [6.47, 2.18, 0.03], "Si92": [6.74, 2.46, 6.33], "Si93": [10.71, 1.21, 9.53], "Si97": [6.56, 1.96, 3.03], "Si99": [8.72, 9.33, 11.13], "Si102": [4.37, 3.27, 7.63], "Si104": [9.26, 5.62, 7.89], "Si105": [5.6, 4.74, 3.15], "Si106": [0.28, 1.93, 4.43], "Cr110": [9.08, 3.65, 6.25]}}, {"charge": "+2", "unpaired_electrons": 2, "carriers": "on or beside the defect", "lowest_of_the_charges_tried_at_fermi_levels": "below 0.81 eV", "formation_energy_in_r2scan_ev": -0.63, "correction_included_in_hse06_ev": 1.07, "bonds_of_the_added_Cr": "O at 1.77, O at 1.77, O at 1.80, O at 1.87, O at 1.99 Å", "atoms_with_most_spin": [{"atom": "Cr110", "spin": 1.94}], "unpaired_electrons_tried_in_either_method": [0, 2, 4], "starts": {"HSE06": 2, "r²SCAN": 16}, "largest_force_ev_per_angstrom": 0.027, "relaxed_positions_of_atoms_that_moved_over_0.15_angstrom": {"Ca4": [7.08, 5.53, 0.7], "Ca6": [3.9, 1.59, 4.54], "Ca7": [9.17, 3.94, 2.9], "Ca8": [6.68, 8.11, 7.92], "Ca10": [1.3, 10.43, 5.5], "Ca11": [7.37, 6.33, 5.14], "Mg12": [8.8, 0.83, 5.07], "Mg13": [4.02, 0.77, 1.59], "Mg14": [8.32, 2.42, 9.11], "Mg16": [6.51, 10.32, 4.36], "Mg19": [6.1, 11.13, 7.44], "Mg20": [6.13, 5.19, 8.66], "O22": [0.32, 11.23, 10.86], "O23": [3.79, 9.64, 2.47], "O25": [1.78, 3.68, 9.76], "O26": [8.31, 8.04, 6.24], "O27": [4.1, 3.3, 6.06], "O28": [4.76, 2.18, 10.95], "O31": [3.25, 2.11, 8.23], "O32": [5.94, 2.68, 7.74], "O34": [9.44, 5.49, 6.21], "O35": [1.39, 3.84, 7.26], "O37": [8.28, 1.88, 6.72], "O43": [8.47, 10.31, 4.91], "O48": [7.01, 3.41, -0.95], "O49": [7.86, 6.13, 8.33], "O50": [4.28, 4.49, 8.56], "O51": [5.6, 0.69, 2.98], "O53": [0.31, 2.59, 2.9], "O54": [2.98, 2.38, 2.45], "O55": [1.66, 1.94, 5.13], "O58": [9.22, 3.92, 8.02], "O59": [0.73, 1.51, 8.55], "O61": [6.97, 2.5, 1.47], "O62": [7.33, 3.88, 5.81], "O63": [10.58, 6.12, 8.67], "O64": [10.06, 9.97, 7.09], "O68": [9.95, 2.42, 10.23], "O69": [5.51, 6.5, 6.68], "O70": [10.2, 3.15, 5.03], "O82": [7.98, 1.92, 3.71], "O85": [6.04, 1.13, 5.69], "O87": [5.07, 4.9, 1.66], "Si90": [6.44, 2.21, -0.03], "Si92": [6.75, 2.4, 6.33], "Si93": [10.68, 1.19, 9.55], "Si97": [6.56, 2.0, 2.98], "Si102": [4.36, 3.21, 7.62], "Si104": [9.3, 5.63, 7.86], "Si106": [0.24, 1.98, 4.43], "Cr110": [9.05, 3.66, 6.28]}}, {"charge": "+1", "unpaired_electrons": 3, "carriers": "on or beside the defect", "lowest_of_the_charges_tried_at_fermi_levels": "above 0.81 eV and below 3.17 eV", "formation_energy_in_r2scan_ev": -0.1, "correction_included_in_hse06_ev": 0.3, "bonds_of_the_added_Cr": "O at 1.88, O at 1.90, O at 1.98, O at 2.01, O at 2.07 Å", "atoms_with_most_spin": [{"atom": "Cr110", "spin": 2.82}], "unpaired_electrons_tried_in_either_method": [1, 3], "starts": {"HSE06": 1, "r²SCAN": 16}, "largest_force_ev_per_angstrom": 0.018, "relaxed_positions_of_atoms_that_moved_over_0.15_angstrom": {"Ca5": [0.82, 6.63, 4.35], "Ca9": [10.92, 4.16, 10.8], "Ca11": [7.36, 5.95, 5.52], "Mg12": [8.6, 0.95, 4.75], "Mg14": [8.5, 2.93, 9.25], "O22": [0.35, 11.09, 10.76], "O34": [9.52, 5.17, 6.32], "O37": [8.46, 2.5, 7.33], "O53": [0.3, 2.63, 2.81], "O58": [9.76, 4.31, 8.66], "O59": [0.48, 1.61, 8.54], "O63": [10.71, 6.64, 8.19], "O70": [10.16, 2.92, 5.04], "O71": [0.09, 6.51, 0.32], "O85": [6.86, 1.29, 5.76], "Si92": [6.93, 2.58, 6.72], "Cr110": [10.11, 3.47, 6.86]}}, {"charge": "0", "unpaired_electrons": 4, "carriers": "on or beside the defect", "lowest_of_the_charges_tried_at_fermi_levels": "above 3.17 eV and below 5.55 eV", "formation_energy_in_r2scan_ev": 2.57, "bonds_of_the_added_Cr": "O at 1.92, O at 1.99, O at 2.14, O at 2.18, O at 2.27 Å", "atoms_with_most_spin": [{"atom": "Cr110", "spin": 3.69}], "unpaired_electrons_tried_in_either_method": [0, 2, 4], "starts": {"HSE06": 2, "r²SCAN": 16}, "largest_force_ev_per_angstrom": 0.051}, {"charge": "−1", "unpaired_electrons": 5, "carriers": "on or beside the defect", "lowest_of_the_charges_tried_at_fermi_levels": "above 5.55 eV", "formation_energy_in_r2scan_ev": 7.27, "correction_included_in_hse06_ev": 0.13, "bonds_of_the_added_Cr": "O at 1.91, O at 2.05, O at 2.24, O at 2.41, Mg at 3.20 Å", "atoms_with_most_spin": [{"atom": "Cr110", "spin": 4.25}, {"atom": "Mg12", "spin": 0.14, "from_the_added_atom_angstrom": 3.2, "bonds": "O at 1.94, O at 1.99, O at 2.10, O at 2.13, Cr at 3.20 Å"}], "unpaired_electrons_tried_in_either_method": [1, 3, 5], "starts": {"HSE06": 1, "r²SCAN": 16}, "largest_force_ev_per_angstrom": 0.034, "relaxed_positions_of_atoms_that_moved_over_0.15_angstrom": {"Ca10": [1.44, 10.77, 5.44], "Mg19": [6.43, 11.34, 7.58], "O22": [0.39, 11.22, 10.97], "O24": [5.45, 11.05, 9.35], "O32": [5.42, 2.05, 7.7], "O34": [9.73, 5.69, 6.28], "O35": [1.18, 3.74, 7.12], "O36": [9.45, 9.81, 1.24], "O37": [7.84, 1.62, 7.61], "O39": [7.72, 10.02, 8.1], "O40": [9.54, 8.99, 9.75], "O52": [7.25, 9.62, 10.69], "O53": [0.47, 2.44, 2.57], "O58": [9.49, 4.08, 8.34], "O62": [6.81, 4.02, 6.69], "O63": [10.7, 6.22, 8.74], "O64": [10.04, 9.43, 7.18], "O67": [9.7, 0.1, 8.65], "O70": [10.49, 3.38, 4.62], "O77": [7.05, 1.05, 10.57], "Si92": [6.76, 2.43, 6.73], "Si94": [9.24, 10.02, 8.46], "Si102": [4.17, 3.07, 7.53], "Cr110": [9.97, 3.47, 6.45]}}], "notes_on_the_results": {"warnings": ["HSE06 often shares a hole between two O in silica, as at five of our six sites of Al there, where spin resonance finds it on one."]}}